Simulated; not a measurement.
{"formula": "Sc4Co3Sb4", "space_group": "Pm", "property": "orbital make-up of the electronic states", "method": {"name": "r²SCAN, with Löwdin's projections of the states", "program": "our DFT code", "known_error": "In our tests on 61 crystals, our DFT code and VASP agreed within 0.05 eV on a centre and 1 point on a share nine times in ten, but another choice of orbitals often changes a share by 10 to 60% of itself, and typically moves a centre by 0.1 eV, or by 0.3 for an early metal's d and 0.7 for a metal's p."}, "notes": ["Our DFT code projects the states on free atoms' orbitals, made orthogonal by Löwdin's method, and our own script averages over energy, so counts and shares are approximate.", "A shell's centre is the mean energy of the middle 80% of its filled states, over all its element's atoms, and its marks are the means around their 10% and 90% points. Its count includes its share of the bonds, so a formally empty shell has one too.", "Energies are from the Fermi level, and states are counted down to −12 eV, or −17 for Sc 3d, Sb 5s and Sb 5p. A shell may have gaps between its marks, so its centre is a mean and needn't be a level. Weight in a distant band can pull a mark far out, and the centre too.", "Densities of states are of both spins, and are converged to about 5%, except beside narrow peaks and in dips. Those at the Fermi level are averaged over about 0.1 eV, so beside a steep edge they take in its tail.", "The rest of the states lies in shells that aren't named, such as most elements' outer s, or in no orbital, as between the atoms. Most metals' empty p shells aren't projected on, so their neighbours' counts and shares take in part of that weight.", "The d shell of Sc is wide enough to take in part of the neighbours' states, so its weight in the filled states and at the Fermi level can be too high.", "These states are calculated without spin–orbit coupling, which would split Sb 5p.", "The remaining notes are on the crystal's structure and ground state.", "r²SCAN puts the magnetic metals Cr, Fe and Co too low in energy beside many of their compounds, so one that has been made can seem unstable, most of all where that element is among its competing phases.", "r²SCAN can give a metal moments that are too large, or that the real one lacks, and can choose the wrong order."], "structure": {"cell": {"a": 6.907, "b": 4.286, "c": 7.28, "beta": 90.41}, "sites": [["Sc", "1a", 0, 0, 0], ["Sc", "1a", 0.4929, 0, 0.9455], ["Sc", "1b", 0.0035, 0.5, 0.4557], ["Sc", "1b", 0.5052, 0.5, 0.5018], ["Co", "1a", 0.1472, 0, 0.6572], ["Co", "1a", 0.6396, 0, 0.2951], ["Co", "1b", 0.3618, 0.5, 0.1545], ["Sb", "1a", 0.2661, 0, 0.3234], ["Sb", "1a", 0.7739, 0, 0.6363], ["Sb", "1b", 0.2364, 0.5, 0.818], ["Sb", "1b", 0.7405, 0.5, 0.1273]], "relaxed_in": "r²SCAN", "starting_structure": "a calculated one from the Alexandria database"}, "values": {"filled_shells": {"Sc 3d": {"electrons_per_atom": 2.0, "centre_eV": -2.2, "lower_mark_eV": -6.4, "upper_mark_eV": -0.5}, "Co 3d": {"electrons_per_atom": 8.0, "centre_eV": -2.0, "lower_mark_eV": -3.7, "upper_mark_eV": -0.8}, "Sb 5s": {"electrons_per_atom": 1.5, "centre_eV": -10.26, "lower_mark_eV": -11.1, "upper_mark_eV": -7.8}, "Sb 5p": {"electrons_per_atom": 3.9, "centre_eV": -3.59, "lower_mark_eV": -5.5, "upper_mark_eV": -1.4}}, "states_at_the_fermi_level_per_eV_per_atom": 0.31, "mean_states_per_eV_per_atom_in_ranges_from_the_fermi_level": {"−1.5 to 0 eV": 0.94, "−0.3 to 0 eV": 0.26, "0 to 0.3 eV": 0.38, "0 to 1.5 eV": 0.6}, "shares_at_the_fermi_level_percent": {"Co 3d": 43, "Sc 3d": 40, "Sb 5p": 11, "the rest": 5}, "states_at_the_fermi_level_per_eV_per_atom_of_its_element": {"Sc 3d": 0.34, "Co 3d": 0.5, "Sb 5s": 0.003, "Sb 5p": 0.093}}, "ground_state": {"method": "r²SCAN", "program": "our DFT code", "energy_above_hull_meV_per_atom": 98, "magnetic_order": "ferromagnetic"}, "notes_on_the_results": {"notes": ["Within 1.5 eV of the Fermi level the density of states, per eV and atom and averaged over about 0.1 eV, is highest (1.62) at −1.25 eV. It stays above half of that from −1.73 to −0.63 eV, which reaches beyond those 1.5 eV. Within 1.5 eV of the Fermi level it is lowest (0.25) at −0.15 eV."]}, "run_times": {"this_property": ["Our DFT code, r²SCAN single point with density of states (11 atoms, 200 k-points, 1,350-point k-mesh for the density of states, spin-polarised): 3.2 min on 16 vCPUs (AMD EPYC)."]}}